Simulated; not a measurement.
{"formula": "TiAs2O7", "space_group": "C2/c", "property": "point defect", "of": {"defect": "O vacancy", "site": ["O", "8f", 0.2408, 0.0086, 0.9228]}, "method": {"name": "r²SCAN supercell at one k-point, searched from several starting structures in PBEsol, corrected for its size, and set against HSE06's band edges", "program": "VASP 6.6.1, with our DFT code for the band edges and the permittivity, and pydefect 0.10.1 for the correction", "known_error": "Seven anion vacancies' levels were 0.6 eV from measured ones on average; formation energies were 0.5 eV off for Schottky and Frenkel pairs, nearly all in halides, and a like calculation of neutral oxygen vacancies was 0.8 eV off."}, "notes": ["Only the nearest neighbours are listed, so longer bonds may be left out. In such a compound of Ti, HSE06's gap may be too wide as well as too narrow, and the levels' depths err with it. The edges' error also passes into the formation energies of charged states, and of those with a shallow or localised carrier.", "The remaining notes are on the crystal's structure and ground state.", "In a wide-gap oxide of Ti, V, Nb, Ta, Mo or W, the gap in r²SCAN is typically 0 to 15% below the measured edge of absorption, by our tests."], "caution": "Some of these results are doubtful; see the notes after them.", "values": {"host_band_gap_eV": 4.58, "stable_charges": [2, 0], "further_charges_may_be_stable": true, "transition_levels": [{"charges": "+2/0", "above_valence_band_eV": 2.22, "below_conduction_band_eV": 2.36}], "formation_energy_with_fermi_level_at_valence_band_top_eV": {"+2": -3.92, "+1": -0.9, "0": 0.52}, "formation_energy_with_fermi_level_in_mid_gap_eV": 0.52, "growth_for_these_energies": {"favours_the_defect": "most", "chemical_potentials_from_elements_at_0_K_eV": {"O": -1.3}, "in_equilibrium_with": ["solid TiO₂ from the Materials Project", "solid As₂O₃ from the Materials Project"]}, "opposite_growth": {"chemical_potentials_from_elements_at_0_K_eV": {"O": -1.1}, "in_equilibrium_with": ["O₂ gas at 1000 K and 1 bar"], "adds_to_formation_energy_eV": 0.2}}, "structure": {"cell": {"a": 6.903, "b": 7.973, "c": 9.459, "beta": 103.96}, "sites": [["Ti", "4a", 0, 0, 0], ["As", "8f", 0.1945, 0.3664, 0.1988], ["O", "4e", 0, 0.4716, 0.25], ["O", "8f", 0.1059, 0.1817, 0.13], ["O", "8f", 0.1296, 0.1607, 0.6466], ["O", "8f", 0.2408, 0.0086, 0.9228]], "relaxed_in": "r²SCAN", "starting_structure": "a measured one from the Crystallography Open Database"}, "ground_state": {"method": "r²SCAN", "program": "our DFT code", "energy_above_hull_meV_per_atom": 0, "magnetic_order": "none"}, "notes_on_the_results": {"notes": ["Charges from +2 to 0 were calculated, in a supercell of 80 atoms whose images lie 10.3 Å apart. There, at one mean-value k-point, away from Γ, VASP relaxed ten defect structures with PBEsol, and then, with r²SCAN, the best at each charge that the defect held. A relaxation stops, often at its first step in the second functional, once it is predicted to gain under 4 meV more in the first or 8 meV in the second, and that gain is counted. One that runs out of steps may have up to 50 meV left. The size correction (after Kumagai and Oba) uses a static permittivity of 14 to 21 by axis. Of three sites it is on the one that is lowest at a charge of +2, by 0.21 and 0.45 eV in PBEsol. Its other charges were started only there, and on another site its levels may differ. Of the four sites that O has, only three were calculated.", "Aligned by the mean electrostatic potential, HSE06's valence-band top lies 0.79 eV below r²SCAN's, and its conduction-band bottom 0.54 eV above r²SCAN's, whose gap is 3.26 eV with the supercell's settings. Unless it is said below, a deep level stays put while those edges move, so its depth changes by that edge's shift.", "The level (+2/0) takes more than one electron at once (negative U), and there the charge +1 lies 0.80 eV higher.", "At a charge of +2, one As atom nearby moves 1.4 Å away from the site, and then has 4 O at 1.67 to 1.84 Å. At a charge of 0, its nearest As (at first 1.66 Å away) moves about 0.3 Å inwards, and its nearest Ti (at first 1.97 Å away) moves about 0.3 Å outwards.", "No run was made at a negative charge, since the search stops where PBEsol shows no level of the defect's own for more electrons, so such a state isn't ruled out.", "O₂ is taken as no richer than at 1000 K and 1 bar, and all else is at 0 K. With the Fermi level less than 1.96 eV above the valence-band top its energy is below zero, so it would form until it had pushed the Fermi level back.", "Another form of this crystal is 5 meV per atom lower, so this one may be unstable to a distortion that this supercell can't hold."]}, "run_times": {"this_property": ["Our DFT code, r²SCAN single point (20 atoms, 45 k-points): 10 s on 4 vCPUs (AMD EPYC).", "Our DFT code, HSE06 single point with band energies (20 atoms, 30 k-points, bands at 3 k-points): 74 s on 16 vCPUs (AMD EPYC).", "Our DFT code, r²SCAN single point with band energies (20 atoms, 75 k-points, bands at 4 k-points): 29 s on 4 vCPUs (AMD EPYC).", "Our DFT code, r²SCAN DFPT Γ-point phonons, permittivity and Born charges with their ground state (20 atoms, 45 k-points, further k-points of its own for the field's response): 58 s on 16 vCPUs (AMD EPYC).", "pydefect, finite-size charge corrections, 8 runs: 2 to 3 s each on 4 vCPUs, summing to 20 s.", "Its runs, timed or not, include those on the perfect crystal, and any on an element, but not those behind its hull of competing phases."]}}